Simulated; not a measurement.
{"material": "amorphous Ge₄₁Te₅₉", "family": "selector and phase-change alloys", "design": {"base": "Te", "second": "Ge", "second_percent": 41, "third": null, "third_percent": 0, "fourth": null, "fourth_percent": 0}, "nominal_atomic_percent": {"Ge": 41.0, "Te": 59.0}, "method": "One cell of this glass, which learned potentials quenched from the melt and DFT then relaxed. One cell's values scatter about the glass's. The melts were cooled under a load, which was chosen to bring six trial glasses near their measured densities. So fast a quench leaves more disorder than a real glass has, and the composition may really crystallise or unmix. VASP then calculated the cells in r²SCAN+rVV10 at one k-point, without spin. A learned potential proposes how the ions follow a strain or a field, and directions in which it slides are pinned. That can leave one cell's modulus a fifth too high. The moduli are Voigt's averages, an upper bound. Neighbours are counted within 0.4 Å of the sum of their covalent radii but not across four-membered rings, and their means are over the atoms. The mean bond length averages each kind of bond's median. The formation energy is from the elements' crystals and molecules, with no correction. The electrons' responses are plain r²SCAN's. The spectrum is of independent electrons on a finer mesh, with the empty bands raised by HSE06's shift. Tauc's line is fitted where α is 100,000 to 400,000 per cm. The index is at 1550 nm, from that spectrum alone. The index leaves out the defects' absorption, below the Tauc gap or under 0.25 eV in r²SCAN. A nearly gapless cell's index can be a fifth from the others'.", "check_against_measurements": {"summary": "Against measurements on chalcogenide films and glasses, this method's mean error, and its root-mean-square error in a change, were: density 3% low and 4% (32 cases, and 1 with no value); Young's modulus 14% low and 20% (32 cases); index 7% high and 11% (18 cases); dielectric constant κ 4% high and 24% (8 cases, and 2 with no value); Tauc gap 22% low and 29% (27 cases). Over amorphous materials of all sorts, they were 1% high and 2% for 50 bond lengths, and 1% high and 13% for 53 coordination numbers. Between like materials the Tauc gap did no better than predicting no change. There were too few cases to judge dielectric constant κ. No formation energy or thermal conductivity was compared.", "properties": {"density": {"bar": "met", "least_change_taken_as_resolved": "10%"}, "Young's modulus": {"bar": "missed, with an error in a change of 20%, against a bar of 13% and 44% for predicting no change", "least_change_taken_as_resolved": "22%"}, "refractive index": {"bar": "missed, with an error in a change of 11%, against a bar of 3.5% and 22% for predicting no change", "least_change_taken_as_resolved": "13%"}, "mean bond length": {"bar": "missed, with an error in a change of 2.7% among films, against a bar of 2% and 22% for predicting no change", "least_change_taken_as_resolved": "4%"}, "mean coordination number": {"bar": "missed, with an error in a change of 13% (15% among films), against a bar of 10% and 69% for predicting no change", "least_change_taken_as_resolved": "17%"}}, "failed": {"Tauc gap, between like materials": "an error in a change of 29%, against a bar of 9% and 24% for predicting no change"}}, "atoms_in_the_cell": {"Ge": 41, "Te": 59}, "density_g_per_cm3": 5.473, "youngs_modulus_gpa": 25.538, "mean_coordination": 2.8, "mean_bond_length_angstrom": 2.714, "formation_energy_ev_per_atom": 0.065, "refractive_index": 4.47, "tauc_gap_ev": 0.468, "bulk_modulus_gpa": 19.342, "shear_modulus_gpa": 9.976, "hse06_gap_between_levels_at_gamma_ev": 0.628, "failures": ["It gave no response to a field. Its gap in r²SCAN is under 0.25 eV, which is too narrow for a finite field."], "structure_from_the_learned_potential": {"cubic_cell_side_angstrom": 14.605, "positions_angstrom": {"Ge": [[10.836, 7.054, 14.07], [1.815, 7.906, 5.971], [8.247, 0.189, 4.07], [9.121, 4.049, 1.815], [6.642, 9.072, 9.966], [1.818, 10.36, 5.961], [10.748, 3.376, 8.631], [11.031, 1.302, 11.474], [8.712, 11.72, 10.66], [3.252, 9.4, 10.611], [3.756, 13.6, 9.726], [10.47, 5.56, 7.355], [6.87, 12.453, 6.312], [4.925, 11.247, 3.344], [8.46, 7.046, 7.275], [13.226, 14.249, 3.198], [10.797, 11.256, 1.341], [12.68, 8.385, 6.268], [5.632, 1.31, 12.996], [8.872, 4.206, 4.303], [0.677, 2.095, 5.284], [11.761, 0.547, 0.457], [11.492, 10.521, 8.716], [0.165, 1.13, 1.827], [3.362, 11.853, 13.754], [11.523, 7.249, 3.067], [6.959, 10.578, 0.214], [8.536, 14.478, 14.601], [5.123, 5.407, 6.294], [7.623, 4.751, 13.312], [3.734, 3.187, 9.322], [0.632, 9.947, 9.437], [2.648, 2.932, 3.983], [0.441, 6.657, 0.218], [5.544, 1.262, 6.921], [9.456, 14.513, 8.031], [1.534, 5.008, 3.176], [14.49, 2.099, 9.789], [2.266, 2.598, 13.326], [3.207, 9.452, 0.224], [8.049, 8.035, 11.646]], "Te": [[7.114, 5.283, 8.83], [12.136, 9.064, 0.757], [1.365, 12.741, 0.678], [1.51, 7.023, 8.413], [14.496, 14.236, 5.476], [4.635, 7.622, 9.15], [8.612, 10.046, 8.492], [14.548, 13.922, 11.659], [5.273, 12.705, 0.822], [3.832, 7.057, 4.6], [13.939, 3.253, 3.234], [10.967, 12.985, 9.777], [5.49, 3.71, 12.097], [2.867, 0.948, 7.983], [8.475, 11.045, 2.439], [9.991, 2.157, 13.867], [12.944, 9.868, 10.87], [3.297, 7.644, 12.794], [9.129, 5.828, 10.725], [5.416, 14.074, 4.858], [12.394, 3.636, 10.757], [5.773, 10.073, 6.033], [5.366, 10.912, 11.326], [0.503, 7.524, 12.392], [6.032, 1.49, 1.05], [9.184, 6.783, 1.678], [11.309, 4.853, 4.977], [8.887, 2.11, 10.005], [8.351, 2.204, 5.969], [14.294, 7.079, 4.689], [10.747, 12.852, 13.857], [10.532, 8.981, 5.004], [9.685, 9.834, 12.478], [6.498, 7.195, 13.514], [14.342, 11.706, 13.32], [2.475, 4.588, 7.319], [12.26, 7.073, 8.484], [1.21, 8.667, 1.751], [5.094, 3.118, 4.804], [1.623, 3.848, 10.94], [2.205, 11.348, 3.616], [9.371, 12.821, 5.614], [14.325, 1.686, 13.903], [14.174, 3.391, 7.343], [5.32, 8.962, 1.792], [12.774, 5.42, 0.545], [2.339, 4.883, 0.625], [6.855, 13.61, 8.651], [3.352, 0.203, 12.318], [11.908, 1.532, 7.209], [13.874, 10.7, 6.878], [7.42, 6.352, 4.909], [7.4, 14.204, 12.165], [12.797, 11.715, 2.987], [6.483, 4.225, 1.278], [2.719, 0.978, 2.229], [3.624, 11.19, 7.677], [1.087, 12.623, 9.295], [10.949, 0.909, 3.045]]}}, "structure_relaxed_by_dft": {"cubic_cell_side_angstrom": 14.717, "positions_angstrom": {"Ge": [[10.946, 7.116, 14.145], [1.78, 7.89, 5.968], [8.22, 0.329, 4.184], [9.097, 4.096, 1.878], [6.746, 8.987, 10.123], [1.818, 10.366, 5.849], [10.889, 3.351, 8.735], [10.805, 1.243, 11.654], [8.707, 11.755, 10.669], [3.313, 9.545, 10.747], [3.629, 13.622, 9.613], [10.76, 5.598, 7.461], [6.788, 12.674, 6.428], [5.057, 11.396, 3.22], [8.685, 6.993, 7.477], [13.336, 14.254, 3.294], [10.932, 11.362, 1.414], [12.823, 8.483, 6.173], [5.794, 1.252, 12.897], [8.832, 4.327, 4.405], [0.587, 2.118, 5.322], [11.942, 0.741, 0.613], [11.435, 10.688, 8.757], [0.193, 0.994, 1.799], [3.423, 11.867, 13.722], [11.668, 7.336, 3.013], [7.06, 10.629, 0.23], [8.667, 14.621, 0.218], [5.073, 5.546, 6.418], [7.726, 4.706, 13.425], [3.729, 3.148, 9.319], [0.405, 10.056, 9.361], [2.615, 2.941, 4.066], [0.472, 6.701, 0.123], [5.583, 1.415, 7.009], [9.378, 14.685, 8.127], [1.487, 4.991, 3.125], [14.606, 1.952, 9.836], [2.478, 2.534, 13.367], [3.282, 9.497, 0.159], [8.199, 8.125, 11.875]], "Te": [[7.455, 5.465, 9.237], [12.234, 9.148, 0.727], [1.457, 12.82, 0.559], [1.572, 7.063, 8.475], [14.566, 14.34, 5.611], [4.65, 7.748, 9.204], [8.718, 9.82, 8.463], [0.024, 14.011, 11.812], [5.31, 12.774, 0.713], [3.763, 7.023, 4.556], [14.028, 3.182, 3.164], [10.927, 13.136, 9.879], [5.649, 3.693, 12.046], [2.89, 0.918, 7.923], [8.558, 11.223, 2.486], [10.031, 2.281, 14.158], [12.877, 10.005, 10.912], [3.424, 7.648, 12.863], [9.536, 6.02, 11.057], [5.391, 14.319, 4.962], [12.491, 3.428, 10.887], [5.599, 10.322, 6.17], [5.564, 10.906, 11.455], [0.639, 7.575, 12.396], [5.925, 1.492, 0.854], [9.31, 6.817, 1.661], [11.317, 4.945, 4.99], [8.882, 2.267, 10.043], [8.392, 2.339, 6.09], [14.399, 7.032, 4.641], [10.979, 13.137, 14.16], [10.655, 9.089, 4.903], [9.693, 10.107, 12.66], [6.625, 7.179, 13.704], [14.461, 11.72, 13.361], [2.35, 4.578, 7.372], [12.415, 7.32, 8.484], [1.238, 8.713, 1.655], [5.08, 3.245, 4.87], [1.644, 3.727, 11.019], [2.26, 11.478, 3.547], [9.289, 13.009, 5.682], [14.6, 1.768, 13.983], [14.224, 3.385, 7.449], [5.368, 9.049, 1.823], [12.904, 5.44, 0.414], [2.361, 4.913, 0.587], [6.783, 13.752, 8.795], [3.49, 0.103, 12.251], [11.981, 1.486, 7.269], [14.033, 10.807, 6.816], [7.465, 6.517, 5.183], [7.833, 14.345, 12.352], [12.974, 11.706, 3.062], [6.456, 4.217, 1.231], [2.682, 0.795, 2.567], [3.468, 11.274, 7.735], [0.825, 12.8, 9.315], [11.035, 0.83, 3.202]]}}, "run_times": ["melt and quench on a learned NEP in LAMMPS, and an anneal on PET-MAD-S 1.6, 6 runs (100 atoms): 1,029 to 1,489 s each on 4 vCPUs (AMD EPYC).", "r²SCAN+rVV10 relaxation in VASP, 5 runs (100 atoms): 427 to 947 s each on 16 vCPUs (AMD EPYC).", "r²SCAN response to a field in VASP, 2 runs (100 atoms): 2,420 to 4,039 s each on 16 vCPUs (AMD EPYC, Intel Xeon).", "r²SCAN+rVV10 force constants in VASP, 2 runs (100 atoms): 514 to 825 s each on 16 vCPUs (AMD EPYC).", "r²SCAN+rVV10 elastic constants in VASP, 5 runs (100 atoms): 837 to 1,385 s each on 16 vCPUs (AMD EPYC, Intel Xeon).", "HSE06 levels in VASP, 3 runs (100 atoms): 156 to 191 s each on 16 vCPUs (AMD EPYC, Intel Xeon).", "r²SCAN optical spectrum in VASP, 3 runs (100 atoms): 464 to 550 s each on 16 vCPUs (AMD EPYC, Intel Xeon).", "r²SCAN response to a field in VASP, with no result: 56 s on 16 vCPUs (Intel Xeon)."]}